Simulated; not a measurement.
{"formula": "BaAgAsS4", "space_group": "I-4", "property": "relaxed structure and formation energy", "method": {"name": "r²SCAN+rVV10", "program": "dft"}, "notes": ["A learned potential took the relaxation's first steps, and DFT finished it. No distortion of lower symmetry was looked for, except any that an order of spins or orbitals brings, so the crystal may be unstable against one.", "The hull is built from a list of measured and predicted phases of these elements, in the same method. Most of those were relaxed by a learned potential and then loosely by DFT, which in a few left the potential's cell as it was.", "In our tests the cohesive energies of 22 transition metals missed by 0.4 eV per atom on average, and a compound carries its elements' errors in proportion.", "Our list of phases has no other structure of this formula, so none was compared.", "r²SCAN+rVV10 puts Cu's and Ag's filled d levels too high, so such a compound's gap is typically 0.6 to 1.1 eV too narrow, and can close."], "values": {"formation_energy_eV_per_atom": -0.747, "energy_above_hull_meV_per_atom": 133, "cohesive_energy_eV_per_atom": 3.71, "band_gap_eV": 1.85, "gap_is_direct": false, "least_direct_gap_eV": 1.88, "density_g_per_cm3": 3.65, "volume_Å3_per_atom": 29.17, "magnetic_order": "none", "dimensions_of_bonding": 3, "is_polar": false, "nearest_neighbours_Å": {"As–S": 2.18, "Ag–S": 2.5, "Ba–S": 3.13}, "neighbours": {"Ag": "4 S at 2.50 Å [AgS₄, with angles of 98 and 136°]", "Ba": "8 S (4 at 3.13 and 4 at 3.74 Å)", "As": "4 S at 2.18 Å [AsS₄ tetrahedron, angles 102 to 125°]", "S": "1 As at 2.18 Å, 1 Ag at 2.50 Å (As–S–Ag 123°) and 2 Ba at 3.13 and 3.74 Å"}, "shortest_distances_of_other_pairs_Å": {"Ag–Ba": 3.88, "Ba–As": 4.11}, "lowest_mixture_of_other_formulas": [{"formula": "Ba3As2S8", "space_group": "P2_1/c", "share_of_atoms": 0.619, "formation_energy_eV_per_atom": -1.333, "structure_is_by_analogy": true}, {"formula": "Ag7AsS6", "space_group": "P2_13", "share_of_atoms": 0.167, "formation_energy_eV_per_atom": -0.14, "structure_is_from": "the Materials Project"}, {"formula": "AgAsS2", "space_group": "R-3", "share_of_atoms": 0.143, "formation_energy_eV_per_atom": -0.178, "structure_is_from": "the Materials Project"}, {"formula": "AgS2", "space_group": "Pa-3", "share_of_atoms": 0.071, "formation_energy_eV_per_atom": -0.093, "structure_is_by_analogy": true}], "energy_above_that_mixture_meV_per_atom": 133}, "structure": {"cell": {"a": 7.256, "c": 7.755}, "sites": [["Ag", "2a", 0, 0, 0], ["Ba", "2b", 0, 0, 0.5], ["As", "2c", 0, 0.5, 0.25], ["S", "8g", 0.1526, 0.2802, 0.121]], "relaxed_in": "r²SCAN+rVV10", "before_relaxation": {"source": "a calculated one from the Alexandria database", "space_group": "I-4", "cell": {"a": 7.187, "c": 8.497}, "sites": [["Ag", "2a", 0, 0, 0], ["Ba", "2b", 0, 0, 0.5], ["As", "2c", 0, 0.5, 0.25], ["S", "8g", 0.1558, 0.2763, 0.1302]]}}, "notes_on_the_results": {"notes": ["Through its 4 S, Ag shares edges with 2 Ba, and corners with 4 Ba and 4 As. Through its 8 S, Ba shares edges with 2 Ag and 4 As, and corners with 4 Ag and 8 Ba. Through its 4 S, As shares edges with 4 Ba, and corners with 4 Ag.", "The formation energy is relative to fcc Ag, bcc Ba, grey As and orthorhombic S₈.", "No moments survive from a start with parallel spins.", "The band gap is indirect, from Γ to a point near k = (0.75, 0.08, 0). The least direct gap lies at Γ. Here k is in the reciprocal axes of the conventional cell."], "on_the_method": {"known_error": "On compounds with a large volume per atom in our tests, it missed measured formation enthalpies by 0.06 eV per atom and volumes by 1.7% on average. Its competing phases and elements may have used any of our builds. Put on one zero, their energies agreed within 0.13 meV per atom in nine of ten, but about one magnetic run in fifty ended in another state."}}, "run_times": {"relaxation_and_ground_state": ["The learned potential PET-MAD, first guess at the structure, which DFT may not use (7 atoms): 14 s on 4 vCPUs (AMD EPYC).", "r²SCAN+rVV10 single point, 2 runs (7 atoms): 13 s (4×4×4 k-mesh, spin-polarised) and 17 s (192 k-points) on 4 vCPUs (AMD EPYC).", "r²SCAN+rVV10 relaxation (7 atoms, 4×4×4 k-mesh, 7 steps): 24 s on 4 vCPUs (AMD EPYC).", "r²SCAN+rVV10 single point with band energies, 2 runs (7 atoms, 4×4×4 k-mesh): 10 s (bands at 13 k-points) and 14 s (bands at 42 k-points) on 4 vCPUs (AMD EPYC).", "Together these used 6.1 vCPU-minutes."]}}